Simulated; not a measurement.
{"formula": "InNbO4", "space_group": "P2/c", "property": "point defect", "of": {"defect": "W on Nb's site"}, "method": {"name": "DD-RSH-CAM supercell at one k-point, with the atoms relaxed from where r²SCAN left them after a search in PBEsol, and corrected for its size, with r²SCAN's changes of energy in a larger supercell of 240 atoms", "program": "VASP 6.6.1, with our DFT code for the band gap and the permittivities, and pydefect 0.10.1 for the correction", "known_error": "Seventeen donors' levels were 0.19 eV from measured ones on average, but the six deeper than 0.1 eV were 0.4 off and the worst 1.7; those tests had no larger supercell and no relaxation in the hybrid."}, "notes": ["Charges from +1 to −3 were calculated, in a supercell of 96 atoms whose images lie 11.3 Å apart. There, at one mean-value k-point, away from Γ, VASP relaxed 25 defect structures with PBEsol, and then, with r²SCAN, the best at each charge that the defect held. A relaxation stops, often at its first step in the second functional, once it is predicted to gain under 4 meV more in the first or 8 meV in the second, and that gain is counted. One that runs out of steps may have up to 50 meV left. The size correction (after Kumagai and Oba) uses a static permittivity of 16 to 26 by axis.", "Each charge's spin was chosen at a k-point that splits degenerate levels, and in PBEsol unless another came close there, so a higher one may be the true one. Only the nearest neighbours are listed, so longer bonds may be left out.", "The remaining notes are on the crystal's structure and ground state.", "In a wide-gap oxide of Ti, V, Nb, Ta, Mo or W, the gap in r²SCAN is typically 0 to 15% below the measured edge of absorption, by our tests."], "caution": "Some of these results are doubtful; see the notes after them.", "structure": {"cell": {"a": 4.858, "b": 5.798, "c": 5.153, "beta": 91.02}, "sites": [["In", "2e", 0, 0.1811, 0.25], ["Nb", "2f", 0.5, 0.6782, 0.25], ["O", "4g", 0.2403, 0.1188, 0.5985], ["O", "4g", 0.2851, 0.3974, 0.0615]], "relaxed_in": "r²SCAN", "starting_structure": "a measured one from the Crystallography Open Database"}, "values": {"host_band_gap_eV": 5.95, "stable_charges": [1, 0, -1, -2, -3], "transition_levels": [{"charges": "+1/0", "above_valence_band_eV": 4.37, "below_conduction_band_eV": 1.58}, {"charges": "0/-1", "above_valence_band_eV": 4.94, "below_conduction_band_eV": 1.01}, {"charges": "-1/-2", "above_valence_band_eV": 5.64, "below_conduction_band_eV": 0.31}, {"charges": "-2/-3", "above_valence_band_eV": 5.89, "below_conduction_band_eV": 0.06}], "capture_of_a_carrier": {"charge_before": 0, "captures": "hole", "zero_phonon_line_eV": 4.37, "relaxation_energy_eV": 0.99, "mean_phonon_energy_meV": 90, "huang_rhys_factor": 11.0, "classical_barrier_to_nonradiative_capture_eV": 2.86, "emission_peak_if_radiative_eV": 3.37, "emission_width_at_300_K_eV": 0.73}}, "ground_state": {"method": "r²SCAN", "program": "our DFT code", "energy_above_hull_meV_per_atom": 0, "magnetic_order": "none"}, "notes_on_the_results": {"notes": ["VASP then relaxed the perfect cell and six of the defect's structures in DD-RSH-CAM, on the same lattice. The perfect cell's atoms moved by up to 0.03 Å, which gained 0.33 eV, and the defect's structures were given the same moves beforehand. The valence-band top is the perfect cell's highest level, moved by r²SCAN's step from its k-point to the true top. The gap of 5.95 eV is DD-RSH-CAM's by our DFT code on r²SCAN's structure, plus the 0.10 eV by which relaxing widened it at the cell's k-point. DD-RSH-CAM's share of exact exchange falls from 100% at short range to 21% at long range, which is the inverse of the crystal's electronic permittivity, and is half way between at 0.3 Å. Where a band edge is made of d levels whose shell isn't full, DD-RSH-CAM's gap can be far too wide: by 1 to 3 eV in the monoxides from MnO to NiO (Liu et al., 2020, J. Phys.: Condens. Matter 32, 015502). In our tests it is 0.7 eV too wide in TiO₂, whose shell is empty, and in LiCoO₂, whose cobalt has no moment, it is 6.5 eV where HSE06 gives 4.2.", "With r²SCAN, VASP also relaxed the states that are stable or nearly so in a larger supercell, of 240 atoms whose images lie 15.5 Å apart, and corrected them likewise. That changed their energies by 0.00 eV at +1, −0.01 eV at 0, −0.04 eV at −1 and +0.07 eV at −2. DD-RSH-CAM wasn't run in that cell, and its energies at those charges are given the same changes. A still larger cell might move a level by up to as much again, either way.", "As the Fermi level rises through the gap, the defect's charge goes from +1 to 0, then −1, then −2, then −3. (+1/0) lies 4.37 eV above the valence-band top and 1.58 eV below the conduction-band bottom. (0/−1) lies 4.94 eV above the valence-band top and 1.01 eV below the conduction-band bottom. (−1/−2) lies 5.64 eV above the valence-band top and 0.31 eV below the conduction-band bottom. (−2/−3) lies 5.89 eV above the valence-band top and 0.06 eV below the conduction-band bottom.", "Counting from the valence-band top, the study from r²SCAN's energies, in HSE06's gap of 4.8 eV, has (+1/0) at 3.81 eV; (0/−1) unsettled at 4.66 eV; (−1/−2) at 4.79 eV. That puts (+1/0) 1.00 eV and (−1/−2) 0.02 eV below HSE06's conduction-band bottom. That study's energy at a charge of 0 isn't plain r²SCAN's, whose self-interaction tends to spread a carrier. The trapped electron's energy is taken from its orbital, as calculated in the same structure without that carrier.", "At a charge of +1, it has 6 O at 1.81 to 2.07 Å, where Nb had 6 O at 1.87 to 2.15 Å. At a charge of 0, with one unpaired electron and 88% of the atoms' spin on one W, it has 6 O at 1.89 to 2.11 Å, where Nb had 6 O at 1.87 to 2.15 Å. At a charge of −1, with two unpaired electrons and 88% of the atoms' spin on one W, it has 6 O at 1.95 to 2.10 Å, where Nb had 6 O at 1.87 to 2.15 Å. At a charge of −2, with one unpaired electron and 69% of the atoms' spin on one W, it has 6 O at 1.93 to 2.12 Å, where Nb had 6 O at 1.87 to 2.15 Å, and lies 0.3 Å off the site. At a charge of −3, it has 6 O at 1.96 to 2.18 Å, where Nb had 6 O at 1.87 to 2.15 Å, and lies 0.4 Å off the site.", "The defect's own relaxation in DD-RSH-CAM gained 0.02 eV at +1, 0.05 eV at 0, 0.28 eV at −1, 0.08 eV at −2 and 0.30 eV at −3. With self-interaction taken out, the study in r²SCAN traps an electron 1.00 eV from the conduction-band bottom, at a charge of 0. Methods can differ by half an eV or more on such a carrier, even on one structure.", "At a charge of 0 the defect can capture a hole from the valence-band top, which frees 4.37 eV. The atoms then move, by 1.6 amu^½ Å in mass-weighted distance, and give 0.99 eV to phonons, so the emission peaks at 3.37 eV. Of that relaxation, 0.32 eV is the correction for the cell's size, mostly for the ions' polarisation beyond it. The motion and its forces are only those within the cell. By the forces that set off that motion, the phonons' mean energy is 90 meV, and so the Huang–Rhys factor is 11. That makes the band 0.70 eV wide at half its height in the cold, and 0.73 eV at 300 K. The two states' parabolas cross 2.9 eV up, which is the classical barrier to capture without light. Any error in DD-RSH-CAM's gap passes into these energies. Stiff modes rule the phonons' mean energy, so the Huang–Rhys factor is a lower bound. This hybrid's light wasn't checked against measurement.", "Where W has a partly filled d or f shell, its levels are less sure, since its starting structures and spins come from semilocal functionals, and a hybrid too can misplace such a shell. That near the conduction-band bottom, and at so high a charge, (−2/−3) may not lie in the gap at all, given the error of the correction for the cell's size.", "In the study in r²SCAN, the last electron at a charge of −1 and −2 is bound hardly more deeply, if at all, than one that traps itself in the perfect crystal, which gains 0.21 eV with its self-interaction avoided. So it may belong or pass to the host, and those charges may not be stable."]}, "run_times": {"this_property": ["Our DFT code, r²SCAN DFPT permittivity and Born charges with their ground state (12 atoms, 72 k-points, further k-points of its own for the field's response): 17 s on 4 vCPUs (Intel Xeon 6975P-C).", "Our DFT code, RPA@r²SCAN dielectric matrix at one q-point with its ground state (12 atoms, 4 k-points, 1,303 empty bands, 150 eV screening cutoff): 20 s on 16 vCPUs (AMD EPYC).", "Our DFT code, DD-RSH-CAM single point (12 atoms, 36 k-points): 25 s on 16 vCPUs (AMD EPYC).", "Our DFT code, DD-RSH-CAM's screened stand-in single point with band energies (12 atoms, 36 k-points, bands at 12 k-points): 74 s on 16 vCPUs (AMD EPYC).", "Our DFT code, r²SCAN single point (12 atoms, 72 k-points): 4 s on 4 vCPUs (AMD EPYC 9R45).", "Our DFT code, HSE06 single point with band energies (12 atoms, 36 k-points, bands at 12 k-points): 70 s on 16 vCPUs (AMD EPYC).", "Our DFT code, r²SCAN single point with band energies (12 atoms, 128 k-points, bands at 4 k-points): 10 s on 4 vCPUs (AMD EPYC).", "Our DFT code, r²SCAN DFPT Γ-point phonons, permittivity and Born charges with their ground state (12 atoms, 72 k-points, further k-points of its own for the field's response): 79 s on 4 vCPUs (Intel Xeon Platinum 8375C).", "pydefect, finite-size charge corrections, 43 runs: 2 to 5 s each on 4 vCPUs, summing to 2.1 min.", "Its runs, timed or not, include those on the perfect crystal, and the semilocal search for the defect's structures."]}}